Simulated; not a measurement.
{"formula": "LaP", "space_group": "Fm-3m", "property": "relaxed structure and ground state", "method": {"name": "PBE0", "program": "dft", "in_general": "The crystal is relaxed with density functional theory in a plane-wave PAW code, using PBE0, a hybrid functional with a quarter of exact exchange, with spin. DFT starts from a learned potential's guess (PET-MAD or PET-OMat) where that lies near the starting structure, and from the starting structure too where the guess goes far. A few collinear magnetic orders are tried wherever a moment survives, and the relaxation keeps the starting symmetry unless such an order lowers it. All this is at 0 K, for perfectly ordered crystals, without zero-point energy, spin–orbit coupling, a Hubbard U or long-range dispersion forces. Here r²SCAN relaxes each crystal first and searches its magnetic orders. PBE0 then relaxes it again on a coarser k-mesh, and its energy is corrected to the usual mesh by the change that r²SCAN shows between the two. In HSE06, where we tested it, that leaves an error of about 2 meV per atom in an insulator, and up to 20 in a metal. Where both functionals give a crystal no moments and a gap of over 0.15 eV, and r²SCAN shows that the coarser mesh displaces its structure, that is corrected in the same way.", "caveats": ["PBE0 is meant for wide gaps. In our tests, those that it put under 5 eV were 0.5 eV too wide on average, though ZnO's and AgCl's were a little too narrow."]}, "values": {"volume_Å3_per_atom": 27.75, "density_g_per_cm3": 5.08, "formation_energy_eV_per_atom": -1.833, "band_gap_eV": 0.69, "least_direct_gap_eV": 1.07, "magnetic_order": "none"}, "structure": {"cell": {"a": 6.055}, "sites": [["La", "4a", 0, 0, 0], ["P", "4b", 0.5, 0.5, 0.5]], "relaxed_in": "PBE0", "starting_structure": "a measured one from the Crystallography Open Database", "before_relaxation": {"space_group": "Fm-3m", "cell": {"a": 6.025}, "sites": [["La", "4a", 0, 0, 0], ["P", "4b", 0.5, 0.5, 0.5]]}}, "measured": ["Measured at an unlisted temperature: a = 6.025 Å (Meng and Ren, Journal of Solid State Chemistry 95, 346, 1991; COD 1538844). The relaxed volume is 1.5% larger."], "notes_on_the_results": {"notes": ["Relaxed LaP: space group Fm-3m, 2 atoms in the primitive cell, 27.75 Å³ per atom, 5.08 g/cm³", "Neighbours: La has 6 P at 3.03 Å [LaP₆ octahedron]. P has 6 La at 3.03 Å.", "Formation energy: −1.833 eV per atom, from double hcp La (space group P6_3/mmc) and black P (space group Cmce; measured enthalpies usually start from red P or else from white P, which lies higher).", "Magnetism: no moments.", "r²SCAN had relaxed the crystal to 27.98 Å³ per atom.", "Band gap (PBE0): 0.69 eV, indirect, from Γ to X. The least direct gap is 1.07 eV, at X. On this structure r²SCAN's gap is 0.09 eV, and its least direct gap is 0.32 eV. PBE0 is meant for wide gaps. In our tests, those that it put under 5 eV were 0.5 eV too wide on average, though ZnO's and AgCl's were a little too narrow."]}, "run_times": {"this_calculation": ["r²SCAN single point, 7 runs (2 atoms): from 1 s (6×6×6 k-mesh, spin-polarised, light settings) to 3 s (6×6×6 k-mesh, spin-polarised) on 4 vCPUs, summing to 11 s.", "r²SCAN relaxation (2 atoms, 12×12×12 k-mesh, 5 steps): 18 s on 4 vCPUs (Intel Xeon).", "PBE0 relaxation (2 atoms, 5×5×5 k-mesh, 4 steps): 14 s on 16 vCPUs (AMD EPYC).", "r²SCAN single point with band energies, 3 runs (2 atoms, 432 k-points): from 1 s (bands at 6 k-points) to 2 s (bands at 84 k-points) on 4 vCPUs (AMD EPYC), summing to 4 s.", "PBE0 single point (2 atoms, 7×7×7 k-mesh): 10 s on 16 vCPUs (Intel Xeon).", "PBE0 single point with band energies (2 atoms, 7×7×7 k-mesh, bands at 1 k-point): 16 s on 16 vCPUs (AMD EPYC).", "Together these used 13 vCPU-minutes."]}}